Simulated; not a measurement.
{"formula": "Ga2O3", "crystal": "α-Ga2O3", "space_group": "R-3c", "property": "how much a point defect lowers the lattice thermal conductivity", "of": {"defect": "C on O's site", "site": "18e (0.3033, 0, 0.25)", "charge": -1, "unpaired_electrons": 1, "guest's_distance_from_that_site_in_r²SCAN_Å": 0.02, "masses_amu": {"C": 12.0, "O": 16.0}, "1e20_per_cm3_as_percent_of_the_atoms": 0.097}, "series": ["Defects on O's site in α-Ga2O3, at a charge of −1, as scatterers of heat", "C on O's site in α-Ga2O3, at each charge, as a scatterer of heat", "C on O's site in different crystals, at a charge of −1, as a scatterer of heat"], "method": {"programs": "VASP 6.6.1 for the forces, phono3py 4.13 for three-phonon scattering and the Boltzmann equation, FourPhonon 1.3 for four-phonon scattering, and our own scripts for the sum over the three lowest branches, isotope scattering (by Tamura's formula), relaxations, force constants and T-matrix", "steps": ["The defect's spin and starting structure were taken from a separate search of ours in VASP, among several structures. By that search's energies in r²SCAN, set against HSE06's band edges, this is its stable charge for Fermi levels from 2.82 to 3.99 eV above the valence-band top, in a gap of 4.64 eV.", "It was relaxed in r²SCAN in supercells of 80 and 160 sites, and from r²SCAN's structure in HSE06 and in PBEsol in 80, each at that method's own lattice constants, in a uniform background charge, with its spin held. Its distances and stretching constants are given for the large supercell in r²SCAN, and for the small one in the other two. ", "In each of those, force constants were calculated for the guest and its first neighbours, and for any far-moved or spin-bearing atoms and their neighbours, by moves of ±0.02 Å, with symmetry used for equivalent atoms. In r²SCAN's small supercell that was done for the nearest 17 atoms, out to about the second neighbours, and every method takes the outer ones' part from there. HSE06 and PBEsol take the change from the small supercell to the large one from r²SCAN. Further out, to about 8 Å, the change in the force constants comes from the defect's strain and the pure crystal's third-order constants.", "Each phonon's rate of scattering is the T-matrix's, which holds to all orders for one defect in an endless crystal (after Mingo and others, 2010). It's averaged over the defect's orientations, multiplied by the concentration, and added to the phonon's other rates. A rate that is given for a frequency is a weighted mean over the phonons within about 12% of it, each scaled to it as the fourth power (or within about 20% and as the square, for the pure crystal's). So near a sharp resonance it can be far from the rate at that very frequency. Mass and bonds interfere, so their separate parts don't add up to the whole. A resonance here is a frequency at which one scattering channel's phase shift rises through an odd multiple of π/2, where that channel scatters as strongly as it can. It may be sharp or very broad, and is counted only if the shift goes on by at least 0.1π before it falls back. The shifts are found with the crystal's spectrum smoothed over about 0.2% of its highest frequency, so a resonance that needs a sharper feature of that spectrum, such as a flat band's edge, isn't counted. In 200 tests on coarser grids of frequencies and wavevectors, 96% gave the same result within 3%. In the others the lowest resonance moved by up to 60%, or was found on only one grid.", "The pure crystal was relaxed in each method, at 0 K and with no thermal expansion. HSE06's was relaxed in r²SCAN with the hybrid's change in the forces and stress added, as found in a supercell of 80 atoms.", "Its harmonic force constants come from moving each atom by ±0.02 Å, in r²SCAN in a supercell of 160 atoms. HSE06's and PBEsol's are those, plus the method's own difference from r²SCAN in 80 atoms. Each supercell has one k-point, away from Γ, and a cutoff of 420 eV. The dipoles' long-range part has VASP's Born charges in PBEsol, and the electronic permittivity in r²SCAN from our DFT code. It's multiplied by 1.05 in HSE06 and 0.90 in PBEsol, as fitted to their distant force constants.", "Its third- and fourth-order constants were fitted to the forces in small, randomly shaken supercells, in r²SCAN and in PBEsol. HSE06 has no fit of its own. It takes r²SCAN's, with the third order multiplied by 0.96, the ratio of the two methods' cubic forces in one shaken supercell.", "The conductivity is the lattice's alone, with three-phonon, four-phonon and natural isotope scattering, and is a mean over directions unless one is named. Relaxation times were summed over a mesh of 2,535 wavevectors, except in the three lowest branches, which our own script summed over 6,000 distinct ones that crowd towards Γ. There the three- and four-phonon rates are interpolated, with the three-phonon ones near Γ calculated on meshes two and four times as fine. For longer waves than were calculated, both are taken to fall as the square of the frequency. What the full solution of the Boltzmann equation adds to the relaxation times' result was taken from a mesh of 441 wavevectors, and the tunnelling between branches was added."], "known_error": "This method missed our pass mark against measurements at 300 K. For 11 impurities that give few free carriers, r²SCAN's added thermal resistivity is typically off by a factor of 1.6, either way, where the mark was 1.5. The worst three are off by 2.5 to 3, and the conductivity itself typically by 22%. Of 21 pairs of their samples that differ clearly, 15 are in the right order. A twelfth impurity gave no result. No oxide is in that check. It's much worse for dopants that give free carriers. For five in Si, 3C-SiC and GaN, the measured added resistivity is typically four times r²SCAN's, and can be far more, probably because the carriers' own scattering is left out. So these values aren't those of a crystal with that many free carriers. The change in the force constants is cut off beyond the nearest atoms, in every method alike. Against r²SCAN's own forces for a frozen sound wave, on ten dopants, that put the bonds' part of the scattering off by about 10% in the middle of the acoustic band, and by a typical factor of 1.5 (2.7 at worst) at the lowest frequencies tested, either way. Against published calculations of 12 defects, r²SCAN's added resistivity is within 40% for nine. For three shallow dopants it's about two to four times smaller than theirs, which we haven't explained."}, "results": {"r²SCAN": {"mean_conductivity_at_300_K_without_free_carriers_W_per_m_K": {"pure": 16.2, "1e17 per cm³": 16.2, "1e18 per cm³": 16.2, "1e19 per cm³": 16.1, "1e20 per cm³": 15.3, "1e21 per cm³": 11.5}, "defects_per_cm3_that_lower_it_by": {"a tenth": 2e+20, "half": "over 1e21"}, "with_1e20_defects_per_cm3": {"fall_at_300_K_percent": 5.5, "added_thermal_resistivity_at_300_K_m_K_per_kW": 3.6, "conductivity_at_300_K_with_part_of_the_scattering_W_per_m_K": {"the change of mass alone": 16.2, "the change of the bonds alone": 15.3}, "other_conductivities_W_per_m_K": {"across c, at 300 K": {"pure": 16.4, "with_defects": 15.6}, "along c, at 300 K": {"pure": 15.7, "with_defects": 14.8}, "at 200 K": {"pure": 28.0, "with_defects": 25.3}, "at 400 K": {"pure": 11.6, "with_defects": 11.1}, "at 600 K": {"pure": 7.45, "with_defects": 7.29}, "with boundaries that limit free paths to 20 nm, at 300 K": {"pure": 5.98, "with_defects": 5.68}, "with boundaries that limit free paths to 100 nm, at 300 K": {"pure": 9.24, "with_defects": 8.67}, "with boundaries that limit free paths to 1000 nm, at 300 K": {"pure": 13.1, "with_defects": 12.3}}, "below_which_half_of_the_heat_is_carried_by_relaxation_times_at_300_K": {"frequency_THz": {"pure": 2.6}, "free_path_nm": {"pure": 65}}, "mean_scattering_rates_of_phonons_at_300_K_per_ns": {"1.5 THz": {"by_the_defects": 0.5, "by_their_mass_alone": 0.00068, "by_their_bonds_alone": 0.5, "in_the_pure_crystal": 40}, "2 THz": {"by_the_defects": 1.8, "by_their_mass_alone": 0.0021, "by_their_bonds_alone": 1.8, "in_the_pure_crystal": 70}, "3 THz": {"by_the_defects": 30, "by_their_mass_alone": 0.0091, "by_their_bonds_alone": 31, "in_the_pure_crystal": 180}, "4 THz": {"by_the_defects": 61, "by_their_mass_alone": 0.024, "by_their_bonds_alone": 61, "in_the_pure_crystal": 370}, "6 THz": {"by_the_defects": 32, "by_their_mass_alone": 0.02, "by_their_bonds_alone": 33, "in_the_pure_crystal": 420}, "8 THz": {"by_the_defects": 77, "by_their_mass_alone": 0.26, "by_their_bonds_alone": 78, "in_the_pure_crystal": 850}}}, "lowest_resonance": {"frequency_THz": 3.4}, "the_guest's_neighbours": [{"to": "2 Ga", "distance_Å": 1.93, "stretching_constant_eV_per_Å2": 12.8}, {"to": "2 Ga", "distance_Å": 2.05, "stretching_constant_eV_per_Å2": 5.2}], "O's_neighbours_in_the_pure_crystal": [{"to": "2 Ga", "distance_Å": 1.93, "stretching_constant_eV_per_Å2": 6.8}, {"to": "2 Ga", "distance_Å": 2.07, "stretching_constant_eV_per_Å2": 1.5}], "principal_stiffnesses_against_moving_that_atom_alone_eV_per_Å2": {"C": [9.9, 21.2, 27.4], "O in the pure crystal": [9.3, 15.6, 21.4]}}, "HSE06": {"mean_conductivity_at_300_K_without_free_carriers_W_per_m_K": {"pure": 14.6, "1e17 per cm³": 14.6, "1e18 per cm³": 14.6, "1e19 per cm³": 14.5, "1e20 per cm³": 13.8, "1e21 per cm³": 10.5}, "defects_per_cm3_that_lower_it_by": {"a tenth": 2.2e+20, "half": "over 1e21"}, "with_1e20_defects_per_cm3": {"fall_at_300_K_percent": 5.2, "added_thermal_resistivity_at_300_K_m_K_per_kW": 3.7, "conductivity_at_300_K_with_part_of_the_scattering_W_per_m_K": {"the change of mass alone": 14.6, "the change of the bonds alone": 13.8}, "other_conductivities_W_per_m_K": {"across c, at 300 K": {"pure": 14.7, "with_defects": 13.9}, "along c, at 300 K": {"pure": 14.4, "with_defects": 13.6}, "at 200 K": {"pure": 24.8, "with_defects": 22.6}, "at 400 K": {"pure": 10.4, "with_defects": 10.1}, "at 600 K": {"pure": 6.83, "with_defects": 6.69}, "with boundaries that limit free paths to 20 nm, at 300 K": {"pure": 5.68, "with_defects": 5.42}, "with boundaries that limit free paths to 100 nm, at 300 K": {"pure": 8.57, "with_defects": 8.07}, "with boundaries that limit free paths to 1000 nm, at 300 K": {"pure": 11.9, "with_defects": 11.2}}, "below_which_half_of_the_heat_is_carried_by_relaxation_times_at_300_K": {"frequency_THz": {"pure": 2.6}, "free_path_nm": {"pure": 58}}, "mean_scattering_rates_of_phonons_at_300_K_per_ns": {"1.5 THz": {"by_the_defects": 0.56, "by_their_mass_alone": 0.0007, "by_their_bonds_alone": 0.57, "in_the_pure_crystal": 47}, "2 THz": {"by_the_defects": 2.1, "by_their_mass_alone": 0.0021, "by_their_bonds_alone": 2.1, "in_the_pure_crystal": 82}, "3 THz": {"by_the_defects": 43, "by_their_mass_alone": 0.0091, "by_their_bonds_alone": 45, "in_the_pure_crystal": 220}, "4 THz": {"by_the_defects": 59, "by_their_mass_alone": 0.02, "by_their_bonds_alone": 60, "in_the_pure_crystal": 420}, "6 THz": {"by_the_defects": 33, "by_their_mass_alone": 0.016, "by_their_bonds_alone": 33, "in_the_pure_crystal": 470}, "8 THz": {"by_the_defects": 80, "by_their_mass_alone": 0.37, "by_their_bonds_alone": 82, "in_the_pure_crystal": 980}}}, "lowest_resonance": {"frequency_THz": 3.2}, "the_guest's_neighbours": [{"to": "2 Ga", "distance_Å": 1.92, "stretching_constant_eV_per_Å2": 12.9}, {"to": "2 Ga", "distance_Å": 2.05, "stretching_constant_eV_per_Å2": 5.1}], "O's_neighbours_in_the_pure_crystal": [{"to": "2 Ga", "distance_Å": 1.92, "stretching_constant_eV_per_Å2": 6.3}, {"to": "2 Ga", "distance_Å": 2.08, "stretching_constant_eV_per_Å2": 1.1}], "principal_stiffnesses_against_moving_that_atom_alone_eV_per_Å2": {"C": [10.0, 21.5, 27.4], "O in the pure crystal": [9.4, 15.5, 21.3]}}, "PBEsol": {"mean_conductivity_at_300_K_without_free_carriers_W_per_m_K": {"pure": 15.1, "1e17 per cm³": 15.1, "1e18 per cm³": 15.1, "1e19 per cm³": 15.0, "1e20 per cm³": 14.3, "1e21 per cm³": 10.7}, "defects_per_cm3_that_lower_it_by": {"a tenth": 2e+20, "half": "over 1e21"}, "with_1e20_defects_per_cm3": {"fall_at_300_K_percent": 5.5, "added_thermal_resistivity_at_300_K_m_K_per_kW": 3.9, "conductivity_at_300_K_with_part_of_the_scattering_W_per_m_K": {"the change of mass alone": 15.1, "the change of the bonds alone": 14.3}, "other_conductivities_W_per_m_K": {"across c, at 300 K": {"pure": 15.4, "with_defects": 14.6}, "along c, at 300 K": {"pure": 14.4, "with_defects": 13.5}, "at 200 K": {"pure": 26.0, "with_defects": 23.6}, "at 400 K": {"pure": 10.8, "with_defects": 10.4}, "at 600 K": {"pure": 6.99, "with_defects": 6.84}, "with boundaries that limit free paths to 20 nm, at 300 K": {"pure": 5.72, "with_defects": 5.44}, "with boundaries that limit free paths to 100 nm, at 300 K": {"pure": 8.75, "with_defects": 8.21}, "with boundaries that limit free paths to 1000 nm, at 300 K": {"pure": 12.3, "with_defects": 11.5}}, "below_which_half_of_the_heat_is_carried_by_relaxation_times_at_300_K": {"frequency_THz": {"pure": 2.5}, "free_path_nm": {"pure": 62}}, "mean_scattering_rates_of_phonons_at_300_K_per_ns": {"1.5 THz": {"by_the_defects": 0.6, "by_their_mass_alone": 0.00078, "by_their_bonds_alone": 0.61, "in_the_pure_crystal": 43}, "2 THz": {"by_the_defects": 2.2, "by_their_mass_alone": 0.0023, "by_their_bonds_alone": 2.3, "in_the_pure_crystal": 75}, "3 THz": {"by_the_defects": 46, "by_their_mass_alone": 0.01, "by_their_bonds_alone": 47, "in_the_pure_crystal": 200}, "4 THz": {"by_the_defects": 53, "by_their_mass_alone": 0.02, "by_their_bonds_alone": 53, "in_the_pure_crystal": 380}, "6 THz": {"by_the_defects": 30, "by_their_mass_alone": 0.016, "by_their_bonds_alone": 31, "in_the_pure_crystal": 420}, "8 THz": {"by_the_defects": 89, "by_their_mass_alone": 0.7, "by_their_bonds_alone": 90, "in_the_pure_crystal": 940}}}, "lowest_resonance": {"frequency_THz": 3.2}, "the_guest's_neighbours": [{"to": "2 Ga", "distance_Å": 1.92, "stretching_constant_eV_per_Å2": 12.5}, {"to": "2 Ga", "distance_Å": 2.04, "stretching_constant_eV_per_Å2": 5.0}], "O's_neighbours_in_the_pure_crystal": [{"to": "2 Ga", "distance_Å": 1.93, "stretching_constant_eV_per_Å2": 6.1}, {"to": "2 Ga", "distance_Å": 2.08, "stretching_constant_eV_per_Å2": 1.3}], "principal_stiffnesses_against_moving_that_atom_alone_eV_per_Å2": {"C": [8.9, 19.9, 25.7], "O in the pure crystal": [8.5, 14.4, 19.7]}}}, "agreement": "At 300 K, 1e20 of these defects per cm³ lower the mean conductivity by 5.5% in r²SCAN, 5.2% in HSE06 and 5.5% in PBEsol. So the methods agree closely on the added resistivity, whose largest value is 1.08 times the smallest. Beside that of the O that it replaces, the guest's mean stiffness is 26% higher in r²SCAN, 27% higher in HSE06 and 28% higher in PBEsol. In every method the change of the bonds alone scatters more than that of mass. The lowest resonance is at 3.4 THz in r²SCAN, 3.2 THz in HSE06 and 3.2 THz in PBEsol.", "structure": {"host": {"cell_in_Å": {"r²SCAN": {"a": 4.996, "c": 13.465}, "HSE06": {"a": 4.986, "c": 13.454}, "PBEsol": {"a": 5.004, "c": 13.452}}, "sites_in_r²SCAN": [["Ga", "12c", 0.0, 0.0, 0.1448], ["O", "18e", 0.3033, 0.0, 0.25]], "starting_structure": "a measured one from the Crystallography Open Database"}, "the_guest's_place_in_r²SCAN_as_fractions_of_the_cell": [0.306, 0.0, 0.25], "nearby_atoms_in_r²SCAN_in_Å_from_the_guest_with_x_along_a_and_y_in_the_plane_of_a_and_b": [["C", 0.0, 0.0, 0.0], ["Ga", 1.0, 1.44, -0.79], ["Ga", 1.0, -1.44, 0.79], ["Ga", -1.51, 0.08, -1.38], ["Ga", -1.51, -0.08, 1.38], ["O", -2.38, 1.37, -0.01], ["O", -2.38, -1.37, 0.01], ["O", -0.57, 1.49, -2.34], ["O", -0.57, -1.49, 2.34], ["O", -0.78, -1.57, -2.24], ["O", -0.78, 1.57, 2.24], ["O", 1.77, 0.13, -2.3], ["O", 1.77, -0.13, 2.3], ["O", 0.21, 3.06, 0.0], ["O", 0.21, -3.06, 0.0], ["O", 2.78, -1.33, 0.0], ["O", 2.78, 1.33, 0.0]]}, "notes": {"on all the methods": ["These values are for this defect alone, spread at random, with no clusters or precipitates. The higher concentrations may be far more than the crystal can dissolve.", "A charged defect comes with free carriers or with other defects that balance its charge, and their own scattering is left out, as is any heat that carriers conduct. For a shallow dopant, the free carriers can scatter more than the dopant does.", "The charge's pull on the ions is included only within the supercell. In 16 tests in r²SCAN, carrying it on to 11 Å by Coulomb's law typically raised the added resistivity by about 10% (from −4 to +21%), so it's probably a little low here, unless other charges screen that pull. The rates at the lowest frequencies typically rose by half, and at most nearly threefold, while some others fell. In 56 more tests it moved the lowest resonance by over 10% in about a tenth, and at most by a factor of two.", "Scattering by the defect's spin, or by its hopping between equivalent distortions, is left out.", "Spin–orbit coupling is left out.", "In r²SCAN, the added resistivity at 1e20 per cm³ changes by 1.1% without the finest mesh of wavevectors, by relaxation times, and by 17% if the second neighbours' own force constants come from the strain alone. So the change in the bonds reaches far, and some of it probably lies beyond the atoms that were moved.", "One of the pure crystal's shear moduli can be found from its long waves in two ways, which elasticity requires to agree. As speeds of sound, they differ by 13% in r²SCAN, probably from errors in the supercell's most distant force constants. ", "The pure crystal's own force constants and scattering rates were calculated once beforehand, in 842 core-hours, which the runs below leave out.", "VASP prints its BRMIX warning once in a charged cell's first, rough run, since that starts from neutral atoms' density. That one is harmless."]}, "run_times": ["r²SCAN relaxation in VASP (80 atoms): 1,053 s on 16 vCPUs (AMD EPYC).", "r²SCAN force constants in VASP, 9 runs (80 atoms): 1,332 to 1,994 s each on 16 vCPUs (AMD EPYC, Intel Xeon).", "the change in the force constants, and the supercell's stability, 4 runs: 2 to 3 s each on 4 vCPUs (AMD EPYC, Intel Xeon).", "r²SCAN relaxation in VASP (160 atoms): 2,528 s on 32 vCPUs (AMD EPYC).", "r²SCAN force constants in VASP, 3 runs (160 atoms): 4,841 to 5,377 s each on 32 vCPUs (AMD EPYC).", "the T-matrix, and the Boltzmann equation in phono3py, 3 runs: 185 to 249 s each on 16 vCPUs (Intel Xeon).", "the scattering's phase shifts, for any resonances, 3 runs: 77 to 102 s each on 16 vCPUs (AMD EPYC).", "HSE06 relaxation in VASP (80 atoms): 2,161 s on 32 vCPUs (AMD EPYC).", "HSE06 single point, with the orbitals' phases, in VASP (80 atoms): 726 s on 32 vCPUs (AMD EPYC).", "HSE06 force constants in VASP, 3 runs (80 atoms): 3,310 to 4,401 s each on 32 vCPUs (AMD EPYC, Intel Xeon).", "PBEsol relaxation in VASP (80 atoms): 383 s on 16 vCPUs (AMD EPYC).", "PBEsol force constants in VASP (80 atoms): 1,921 s on 16 vCPUs (Intel Xeon)."]}